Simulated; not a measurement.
{"formula": "MnFe5", "space_group": "Amm2", "property": "relaxed structure and formation energy", "method": {"name": "r²SCAN", "program": "dft", "known_error": "On magnetic metals in our tests, it missed measured formation enthalpies by 0.08 eV per atom and volumes by 2% on average. Its competing phases and elements may have used one too. Put on one zero, their energies agreed within 0.13 meV per atom in nine of ten, but about one magnetic run in fifty ended in another state."}, "notes": ["A learned potential took the relaxation's first steps, and DFT finished it. No distortion of lower symmetry was looked for, except any that an order of spins or orbitals brings, so the crystal may be unstable against one.", "The hull is built from a list of measured and predicted phases of these elements, in the same method. Most of those were relaxed by a learned potential and then loosely by DFT, which in a few left the potential's cell as it was.", "In our tests the cohesive energies of 22 transition metals missed by 0.4 eV per atom on average, and a compound carries its elements' errors in proportion.", "The states at the Fermi level are averaged over about 0.1 eV.", "A label such as Fe1 counts that element's sites, in the structure's order.", "The formation energy is relative to antiferromagnetic δ-Mn (lower in r²SCAN than its usual form) and ferromagnetic bcc Fe.", "Our list of phases has no other structure of this formula, so none was compared.", "r²SCAN puts the magnetic metals Cr, Fe and Co too low in energy beside many of their compounds, so one that has been made can seem unstable, most of all where that element is among its competing phases. In our tests, the formation energies of CoSb, Co₂P, Zr₂Co, HfCo₂, FeGe, FeSi and Cr₃Si lay about 0.1 to 0.2 eV per atom above measured ones, but those of Pt's alloys with Cr or Fe (CrPt₃, FePt, FePt₃ and Fe₃Pt) lay about as far below.", "r²SCAN can give a metal moments that are too large, or that the real one lacks, and can choose the wrong order."], "structure": {"cell": {"a": 4.294, "b": 2.462, "c": 14.309}, "sites": [["Mn", "2a", 0, 0, 0], ["Fe", "2a", 0, 0, 0.3348], ["Fe", "2a", 0, 0, 0.6704], ["Fe", "2b", 0.5, 0, 0.0959], ["Fe", "2b", 0.5, 0, 0.4254], ["Fe", "2b", 0.5, 0, 0.7607]], "relaxed_in": "r²SCAN", "before_relaxation": {"source": "a calculated one from the Alexandria database", "space_group": "Amm2", "cell": {"a": 3.94, "b": 2.459, "c": 12.91}, "sites": [["Mn", "2a", 0, 0, 0], ["Fe", "2a", 0, 0, 0.3322], ["Fe", "2a", 0, 0, 0.6665], ["Fe", "2b", 0.5, 0, 0.1099], ["Fe", "2b", 0.5, 0, 0.442], ["Fe", "2b", 0.5, 0, 0.7765]]}}, "values": {"formation_energy_eV_per_atom": 0.15, "energy_above_hull_meV_per_atom": 150, "cohesive_energy_eV_per_atom": 4.28, "band_gap_eV": 0.0, "states_at_fermi_level_per_eV_per_atom": 0.71, "unenhanced_sommerfeld_coefficient_mJ_per_K2_per_mol_of_atoms": 1.68, "density_g_per_cm3": 7.34, "volume_Å3_per_atom": 12.61, "magnetic_order": "ferromagnetic", "kind_of_order_is_decided_in_this_method": true, "net_moment_μB_per_formula_unit": 17.73, "dimensions_of_bonding": 3, "is_polar": true, "nearest_neighbours_Å": {"Fe–Fe": 2.46, "Mn–Mn": 2.46}, "neighbours": {"Mn": "2 Mn at 2.46 Å and 10 Fe at 2.55 to 2.73 Å [anticuboctahedron]", "Fe1": "10 Fe at 2.46 to 2.69 Å and 2 Mn at 2.67 Å [anticuboctahedron]", "Fe2": "10 Fe at 2.46 to 2.70 Å and 2 Mn at 2.73 Å [anticuboctahedron]", "Fe3": "10 Fe at 2.46 to 2.73 Å and 2 Mn at 2.55 Å [anticuboctahedron]", "Fe4": "8 Fe at 2.46 to 2.73 Å and 4 Mn at 2.70 Å [anticuboctahedron]", "Fe5": "12 Fe at 2.46 to 2.69 Å [anticuboctahedron]"}, "lowest_mixture_of_other_formulas": [{"formula": "Fe", "share_of_atoms": 0.833}, {"formula": "Mn", "share_of_atoms": 0.167}], "energy_above_that_mixture_meV_per_atom": 150}, "run_times": {"relaxation_and_ground_state": ["The learned potential PET-OMat, first guess at the structure, which DFT may not use (6 atoms): 8 s on 4 vCPUs (Intel Xeon).", "r²SCAN single point, 43 runs (spin-polarised): from 8 s (6 atoms, 162 k-points) to 71 s (24 atoms, 200 k-points, light settings) on 4 vCPUs, summing to 23 min.", "r²SCAN single point, 12 runs (12 atoms, 432 k-points, spin-polarised, light settings): 11 to 21 s each on 16 vCPUs, summing to 3.0 min.", "r²SCAN relaxation, 3 runs (6 atoms, spin-polarised): from 38 s (560 k-points, 5 steps) to 78 s (630 k-points, 10 steps) on 4 vCPUs (Intel Xeon), summing to 3.1 min.", "r²SCAN relaxation, 3 runs (spin-polarised): from 21 s (12 atoms, 252 k-points, 8 steps) to 2.5 min (24 atoms, 140 k-points, 7 steps) on 16 vCPUs (AMD EPYC), summing to 4.1 min.", "r²SCAN single point (6 atoms, 864 k-points, spin-polarised, light settings): 98 s on 16 vCPUs (AMD EPYC).", "r²SCAN single point with band energies (6 atoms, 1,120 k-points, bands at 491 k-points, spin-polarised): 27 s on 16 vCPUs (AMD EPYC).", "Together these used 4.2 vCPU-hours."]}}